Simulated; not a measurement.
{"property": "core-level binding energies and their shifts (XPS)", "surface": "bare anatase TiO₂(101)", "species": "MeSH (methanethiol), adsorbed whole. Its S is bonded to 1 Ti of the surface.", "structure_from": "r²SCAN+rVV10 in our DFT code relaxed it, after a search with a learned potential. It's the lowest structure found in which the adsorbate stays whole, and its reactions, which may lead lower, weren't searched for. In that functional it lies at -0.96 eV from the clean slab and the free adsorbate.", "series": ["Core levels after adsorption of H2S and the thiols, RSH, on bare anatase TiO₂(101), changing the group R", "Core levels after adsorption of MeSH on bare oxides, changing the oxide"], "slab": "The slab was cut from the bulk crystal, with 4 corrugated layers, of which the lowest is held. Its back is bare and relaxed. Here its cell has 96 O, 48 Ti, C, S and 4 H in all, on 1.16 nm², which makes 0.86 of the added species per nm².", "definition": "A binding energy is the energy that takes one electron out of that atom's core shell, with the other electrons relaxed and the nuclei held, as in the main line of an X-ray photoelectron spectrum (XPS). It counts from the clean face's vacuum level, with the substrate's own lines held where they are on the clean face, as spectra are aligned in practice. A measured spectrum counts from the sample's Fermi level, and so lies several eV lower, so it's the distances between the lines here, the substrate's included, that compare with one. A shift is this line less the other, so that a positive one is a higher binding energy. Its initial-state part is the change in the depth of the shell's Kohn–Sham level without a hole, and its final-state part is the rest, which is negative where the hole is better screened. Satellites, multiplets and vibrations are left out.", "method": "Plane-wave PAW DFT in VASP 6.6.1, in r²SCAN, HSE06 and PBEsol, all on that one structure, with a cutoff of 450 eV, real-space projectors, Gaussian smearing of 0.05 eV, the Γ point, and the Coulomb kernel cut off across the vacuum. The PAW files are O, Ti_sv, C, S_GW and H. Each energy is the difference of two self-consistent total energies, with and without the hole (ΔSCF). The hole is spherical and has no spin, and the rest of the core is frozen. The runs have no spin. The electron leaves the slab. Our own classical correction turns the thin slab, with a hole in every cell, into a thick solid with one hole. It treats the hole as a charge in a layered dielectric (after Komsa and Pasquarello, Phys. Rev. Lett. 110, 095505, 2013), whose permittivity is the slab's own answer to a field in r²SCAN. With a hole the bands' fillings are held, with few or no empty bands, so VASP's warnings of too few bands and of their order are expected. The energy is minimised until a step gains under 3 meV, or for at most 16 steps (twice, if those still gain over 30), in PBEsol from the ground state's orbitals, and then in each other functional from the last one's. That aims at the state which grows out of the ground state, though where the hole pulls an empty level down, electrons can drift into it. Charges are Bader's, from critic2, and count the hole's own. They're only a rough guide to a shift, since a hole makes its atom's basin swell, and the border between two atoms of one element moves easily. So a species' gain of Bader electrons overstates what the hole draws from the slab, most of all where its atom is bonded to the surface. A bond here is a distance within about 0.4 Å of the sum of two covalent radii.", "scale": "The calculation gives only differences, so each functional is made to match one measured line of each element, which no shift depends on: S 2p3/2 at 170.2 eV in H2S gas (as given by Jolly, 1980); C 1s at 290.84 eV in CH4 gas (as given by Wang and Chong, 2025); Ti 2p3/2 at 453.8 eV from the Fermi level in titanium (as given by the X-Ray Data Booklet), with HSE06 made to match r²SCAN on TiCl4 gas instead; O 1s at 539.9 eV in H2O gas (as given by Ozaki et al., 2016). ", "known_errors": "Our lab check was on OH, water and small molecules on oxides, half of them on TiO₂. r²SCAN missed 14 measured shifts between two lines of one element in one sample by 0.30 eV on average, or 11% of their mean size (HSE06 by 0.31 eV and PBEsol by 0.29 eV), and by 1.1 at most, and had the right sign in 14 of the 14 of 0.2 eV or more. It missed 4 distances between lines of unlike elements by 0.34 eV on average, or 0.16% (HSE06 by 0.26 eV and PBEsol by 0.53 eV), and by 0.5 at most. That met our own marks. It had no case like this one, with such a species on this sort of substrate, so these values' errors may be larger. A transition metal's own line in a compound is less sure: r²SCAN missed 6 measured shifts of Ti, Cr, Fe and Co between gases by 0.45 eV on average, or 18% (HSE06 by 0.30 eV). The scale of Ti is set in a metallic crystal, and carries over to other materials less well. On such scales r²SCAN's binding energies of gases were off from measurements by -0.1 to +0.1 eV for Sn, -1.2 to -0.3 eV for Ti, -1.1 to -0.3 eV for Cr, +0.3 to +0.4 eV for Fe and +0.2 to +0.9 eV for Co (at most 0.3%), and no other element was tested. A distance between such a line and another element's has that error too, and shifts between like compounds should be surer. On the molecules by which we chose the PAW files, r²SCAN's shifts differed on average from those of all-electron PySCF, whose whole core relaxes, by 0.29 eV for S (6%; 6 molecules; 0.05 eV in the final-state part alone), 0.05 eV for C (1%; 10 molecules; 0.03 eV in the final-state part alone), 0.09 eV for Ti (3%; 3 molecules; 0.10 eV in the final-state part alone) and 0.03 eV for O (2%; 8 molecules; 0.05 eV in the final-state part alone). In tests on a few insulators and semiconductors, a line moved by 0.03 eV on average and 0.16 at most with the holes twice as far apart, at the same coverage (21 holes, in PBEsol); by 0.03 eV on average and 0.10 at most with a thicker slab (9 holes, in PBEsol); by 0.01 eV on average and 0.08 at most with a finer k-mesh (15 holes, in PBEsol); by 0.03 eV on average and 0.13 at most with a cutoff of 600 eV and exact projectors (9 holes, in r²SCAN). Between our thin slabs of one compound, the distance of the substrate's own lines from each other varies by up to about 0.4 eV (0.7 in SrTiO₃). No shift of a surface species from a free molecule was checked against measurements, and such a one also has the error of the face's vacuum level. The lines are for this coverage, and include the field of the species in the other cells. In three PBEsol tests outside metals, a quarter of the coverage moved a line by 0.14 to 0.37 eV, or 14 to 27% of the species' change to the vacuum level. A line also depends on its structure: bonds 0.02 Å shorter moved one molecule's Hf 4f by 0.22 eV.", "substrate": {"about": "Its own lines are of a hole on one atom near the clean slab's middle, which is only 6 Å under its outermost atoms, moved by their initial-state shifts to the mean of that element's atoms there.", "binding_energy_eV": {"Ti 2p3/2": {"r²SCAN": 463.4, "HSE06": 463.7, "PBEsol": 462.98}, "O 1s": {"r²SCAN": 535.58, "HSE06": 535.64, "PBEsol": 535.67}}, "electronic_permittivity_in_the_slab's_middle_in_r²SCAN": 5.3, "change_of_the_vacuum_level_from_the_clean_face's_in_r²SCAN_eV": -0.56}, "lines": [{"line": "S 2p3/2", "atom": "S1", "which_is": "S in MeSH, bonded to H and C, and to Ti of the surface", "atoms_like_it_with_itself": 1, "bond_lengths_ang": {"H": [1.35], "C": [1.81], "surface Ti": [2.7]}, "height_over_the_clean_face's_outermost_heavy_atom_ang": 1.8, "binding_energy_eV": {"r²SCAN": 169.25, "HSE06": 169.34, "PBEsol": 169.21}, "shifts": [{"from": "free MeSH's S bonded to H and C", "eV": {"r²SCAN": -0.21, "HSE06": -0.14, "PBEsol": -0.3}, "initial-state_part_in_r²SCAN_eV": 1.48, "final-state_part_in_r²SCAN_eV": -1.69}], "in_r²SCAN": {"bader_charge_without_and_with_the_hole_e": [-0.04, -0.06], "species'_gain_of_bader_electrons_with_the_hole": 0.18, "correction_for_the_hole's_images_already_included_eV": 3.53}}, {"line": "C 1s", "atom": "C2", "which_is": "C in MeSH, bonded to 3 H and S", "atoms_like_it_with_itself": 1, "bond_lengths_ang": {"H": [1.09, 1.09, 1.09], "S": [1.81]}, "height_over_the_clean_face's_outermost_heavy_atom_ang": 2.3, "binding_energy_eV": {"r²SCAN": 291.09, "HSE06": 291.15, "PBEsol": 291.01}, "shifts": [{"from": "free MeSH's C bonded to 3 H and S", "eV": {"r²SCAN": -0.51, "HSE06": -0.45, "PBEsol": -0.6}, "initial-state_part_in_r²SCAN_eV": 0.87, "final-state_part_in_r²SCAN_eV": -1.38}], "in_r²SCAN": {"bader_charge_without_and_with_the_hole_e": [-0.13, -1.14], "species'_gain_of_bader_electrons_with_the_hole": 0.13, "correction_for_the_hole's_images_already_included_eV": 3.62}}, {"line": "Ti 2p3/2", "atom": "Ti3", "which_is": "surface Ti bonded to 5 O, and to S of the species", "atoms_like_it_with_itself": 1, "bond_lengths_ang": {"O": [1.83, 1.85, 1.97, 1.97, 2.04], "species S": [2.7]}, "height_over_the_clean_face's_outermost_heavy_atom_ang": -0.8, "binding_energy_eV": {"r²SCAN": 463.28, "HSE06": 463.52, "PBEsol": 462.88}, "shifts": [{"from": "the substrate's own line", "eV": {"r²SCAN": -0.12, "HSE06": -0.17, "PBEsol": -0.1}, "initial-state_part_in_r²SCAN_eV": -0.24, "final-state_part_in_r²SCAN_eV": 0.12}], "in_r²SCAN": {"bader_charge_without_and_with_the_hole_e": [2.26, 2.05], "correction_for_the_hole's_images_already_included_eV": 3.11}}], "agreement_of_the_functionals": {"shifts_whose_sign_they_agree_on": 2, "shifts_whose_sign_they_disagree_on": 0, "other_shifts_within_0.1_eV_of_zero_in_one_or_more": 1, "their_mean_span": "0.13 eV, or 46% of the shifts' mean size"}, "clean_face's_top_atoms'_binding_energies_in_r²SCAN_eV": ["Ti bonded to 5 O, 0.9 Å deep: 463.26", "Ti bonded to 6 O, 1.4 Å deep: 463.46"], "structure": {"about": "In Å, with z along the outward normal. The atoms with lines are numbered, and the rest of the species and the slab's nearest atoms follow.", "cell_ang": [[11.325, 0.0, 0.0], [0.0, 10.247, 0.0], [0.0, 0.0, 27.0]], "atoms": ["S1 0.00 0.00 0.00", "C2 -1.71 0.00 0.59", "Ti3 -0.09 1.01 -2.51", "H -2.31 -0.66 -0.02", "H -1.74 -0.31 1.63", "H -2.07 1.03 0.50", "H 0.09 -1.30 -0.33", "O -0.11 2.66 -1.71", "O -0.08 1.98 -4.08", "O -2.00 0.52 -2.44", "O 1.82 0.52 -2.43", "O -0.09 -0.91 -3.21", "O 1.77 -2.48 -1.77", "O -1.95 -2.47 -1.77", "Ti -0.09 3.78 -3.15", "Ti -1.97 -1.31 -3.21", "Ti 1.80 -1.31 -3.21", "O -3.85 2.62 -1.76", "Ti -3.88 1.02 -2.64", "O -3.87 -0.94 -3.19"]}, "run_times": ["the ground state of a slab in VASP, in PBEsol and then r²SCAN and then HSE06, with its answer to a field (150 atoms): 5,501 s on 16 vCPUs (AMD EPYC).", "a core hole of a slab in VASP, in PBEsol and then r²SCAN and then HSE06, 3 runs (150 atoms): 2,117 to 3,238 s each on 16 vCPUs (AMD EPYC, Intel Xeon)."]}